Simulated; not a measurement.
{"formula": "WO3", "space_group": "P2_1/c", "property": "relaxed structure and ground state", "method": {"name": "rVV10", "program": "VASP 6.6.1", "in_general": "The crystal is relaxed with density functional theory in VASP, a plane-wave PAW code, using rVV10, a nonlocal van der Waals functional, with spin. DFT starts from a learned potential's guess (PET-MAD or PET-OMat) where that lies near the starting structure, and from the starting structure too where the guess goes far. A few collinear magnetic orders are tried wherever a moment survives, and the relaxation keeps the starting symmetry unless such an order lowers it. All this is at 0 K, for perfectly ordered crystals, without zero-point energy, spin–orbit coupling or a Hubbard U. VASP gives the energies, forces and stresses, and our own optimiser moves the atoms and the cell, with the stress corrected for the finite cutoff."}, "values": {"volume_Å3_per_atom": 13.51, "density_g_per_cm3": 7.12, "formation_energy_eV_per_atom": -2.329, "band_gap_eV": 1.67, "least_direct_gap_eV": 1.67, "magnetic_order": "none"}, "structure": {"cell": {"a": 7.416, "b": 7.553, "c": 10.584, "beta": 133.16}, "sites": [["W", "4e", 0.0311, -0.0223, 0.2821], ["W", "4e", 0.4725, 0.4709, 0.7221], ["O", "4e", 0.0103, 0.2591, 0.7149], ["O", "4e", 0.2074, 0.0502, 0.9951], ["O", "4e", 0.2183, 0.0279, 0.5069], ["O", "4e", 0.2836, 0.54, 0.2878], ["O", "4e", 0.2878, 0.5391, 0.786], ["O", "4e", 0.4945, 0.7586, 0.2099]], "relaxed_in": "rVV10", "starting_structure": "a measured one from the Crystallography Open Database", "before_relaxation": {"space_group": "P2_1/c", "cell": {"a": 7.306, "b": 7.54, "c": 10.527, "beta": 133.06}, "sites": [["W", "4e", 0.0269, 0.0353, 0.2807], ["W", "4e", 0.4606, 0.5269, 0.7141], ["O", "4e", 0.0219, 0.2432, 0.7318], ["O", "4e", 0.2088, 0.016, 0.9944], ["O", "4e", 0.2219, 0.0383, 0.5046], ["O", "4e", 0.2813, 0.5364, 0.2839], ["O", "4e", 0.2919, 0.535, 0.7894], ["O", "4e", 0.4992, 0.7395, 0.2152]]}}, "measured": ["The calculation began from the structure of COD 2106382 (Loopstra and Rietveld, Acta Crystallographica B 25, 1420, 1969)."], "notes_on_the_results": {"notes": ["Relaxed WO₃: space group P2_1/c, 32 atoms in the primitive cell, 13.51 Å³ per atom, 7.12 g/cm³", "Neighbours: W1 and W2 have 6 O at 1.79 to 2.16 Å [WO₆ octahedron, uneven bonds, angles 80 to 100°]. O1, O2, O3 and O6 have 2 W (1 at 1.79 to 1.83 and 1 at 2.06 to 2.16 Å) (151 to 160° apart). O4 and O5 have 2 W at 1.88 to 1.97 Å (155° apart). The shortest W–W distance is 3.76 Å.", "DFT ends in this structure from the starting structure. From a learned potential's guess it ends with 24 of the 32 atoms over 0.15 Å from their places here, by up to 0.62 Å for O, in a cell that is strained by up to 3%. That is 43 meV lower for all 32 atoms together.", "Formation energy: −2.329 eV per atom, from bcc W (space group Im-3m) and O₂ molecules.", "Magnetism: no moments survive from a start with parallel spins.", "Band gap (rVV10): 1.67 eV, direct, at Γ. The valence bands are as high at a point near k = (0, 0, 0.25), to within 0.01 eV. Here k is in the reciprocal axes of the conventional cell."]}, "run_times": {"this_calculation": ["The learned potential PET-MAD, first guess at the structure, which DFT may not use (32 atoms): 19 s on 4 vCPUs (Intel Xeon).", "VASP, rVV10 single point, 4 runs (32 atoms): from 2.3 min to 9.6 min (both of those: 16 k-points, spin-polarised, light settings) on 32 vCPUs, summing to 21 min.", "The learned potential PET-OMat, finite-difference Hessian to precondition DFT's relaxation, 4 runs (32 atoms): 11 to 14 s each on 4 vCPUs (Intel Xeon), summing to 51 s.", "VASP, rVV10 relaxation, 3 runs (32 atoms): from 6.5 min (8 k-points, 5 steps) to 27 min (16 k-points, 14 steps) on 32 vCPUs, summing to 41 min.", "VASP, rVV10 relaxation, unconverged (32 atoms, 8 k-points, 26 steps): 34 min on 32 vCPUs (AMD EPYC).", "VASP, rVV10 single point with band energies (32 atoms, 3×3×3 k-mesh, bands at 61 k-points): 30 min on 32 vCPUs (AMD EPYC).", "Together these used 67 vCPU-hours."]}}